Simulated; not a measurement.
{"formula": "Ti2PdZn8", "space_group": "C2/m", "property": "magnetic moments under pressure", "method": {"name": "r²SCAN, from cells of slightly less and more volume with the shape and atoms relaxed, at 0 K", "program": "dft", "known_error": "In our tests of r²SCAN on three strongly magnetic metals, the net moment's fall with pressure was within 12% of the measured one in two of them, but three times too small in YFe₂, and in 29 crystals whose d ln m/d ln V was 1 or more, another meta-GGA found no magnetic order in half, and typically differed by a factor of two in the rest."}, "notes": ["The remaining notes are on the crystal's structure and ground state.", "r²SCAN can give a metal moments that are too large, or that the real one lacks, and can choose the wrong order."], "values": {"log_moment_slope_with_log_volume": 1.57, "hydrostatic_bulk_modulus_GPa": 112}, "structure": {"cell": {"a": 13.805, "b": 4.011, "c": 5.951, "beta": 104.8}, "sites": [["Ti", "4i", 0.2734, 0, 0.3642], ["Pd", "2a", 0, 0, 0], ["Zn", "4i", 0.09, 0, 0.4508], ["Zn", "4i", 0.1747, 0, 0.8932], ["Zn", "4i", 0.3628, 0, 0.8431], ["Zn", "4i", 0.4642, 0, 0.2797]], "relaxed_in": "r²SCAN", "starting_structure": "a calculated one from the Alexandria database"}, "ground_state": {"method": "r²SCAN", "program": "dft", "energy_above_hull_meV_per_atom": 95, "magnetic_order": "antiferromagnetic"}, "notes_on_the_results": {"notes": ["With 2% less and more volume (steps of 0.02 in ln V), and the shape and atoms relaxed, in the same magnetic order, the pressure changes by +2.36 and −2.14 GPa, which is a bulk modulus of 112 GPa. Each 1% of volume changes a by 0.38%, b by 0.32% and c by 0.29%, and the angles too.", "The integral of the spin density's size, which is 0.18 μB per atom, changes by −3.14% when squeezed and by +3.15% when stretched, so d ln m/d ln V is 1.57."]}, "run_times": {"this_property": ["r²SCAN relaxation in a fixed cell, 9 runs (22 atoms, 320 k-points, spin-polarised): from 2.1 min (1 step) to 7.2 min (4 steps) on 16 vCPUs (Intel Xeon), summing to 33 min."]}}